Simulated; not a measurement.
{"formula": "Ca7SnN6", "space_group": "Ibam", "property": "band gap", "method": {"name": "HSE06, without phonons or spin–orbit coupling, but for the values that name the coupling", "program": "dft", "known_error": "In our tests on 150 semiconductors to which it gave 1 to 4 eV, HSE06 missed the measured gap by 0.3 eV on average, and was up to about 1 eV too narrow in ionic ones."}, "notes": ["HSE06's band edges were sought on its k-mesh, at points where the ground state's bands lie at or near their edges, and where its own levels pointed to a narrower gap. So a place that symmetry doesn't fix is usually taken from those bands, and is only rough.", "The change that spin–orbit coupling makes to the gap is from HSE06 made self-consistent with it.", "Coordinates of k are in the reciprocal axes of the conventional cell."], "values": {"band_gap_eV": 2.09, "gap_type": "indirect", "valence_top_at": "near k = (0.44, 0, 0)", "conduction_bottom_at": "Γ", "least_direct_gap_eV": 2.2, "least_direct_gap_at": "Γ", "band_gap_with_spin_orbit_eV": 2.09, "least_direct_gap_with_spin_orbit_eV": 2.2}, "structure": {"cell": {"a": 6.338, "b": 11.767, "c": 12.668}, "sites": [["Ca", "4a", 0, 0, 0.25], ["Ca", "8j", 0.215, 0.0479, 0], ["Ca", "16k", 0.1215, 0.2773, 0.1268], ["Sn", "4b", 0.5, 0, 0.25], ["N", "8j", 0.1215, 0.848, 0], ["N", "16k", 0.2023, 0.3858, 0.3232]], "relaxed_in": "r²SCAN", "starting_structure": "a calculated one from the Materials Project"}, "ground_state": {"method": "r²SCAN", "program": "dft", "energy_above_hull_meV_per_atom": 32, "band_gap_eV": 1.57, "band_gap_with_spin_orbit_eV": 1.57, "magnetic_order": "none"}, "run_times": {"this_property": ["HSE06 single point with band energies, 2 runs (28 atoms): 24 s (16 k-points, bands at 1 k-point) and 27 s (24 k-points, bands at 3 k-points) on 16 vCPUs (AMD EPYC).", "HSE06+SOC single point with band energies (28 atoms, 16 k-points, bands at 1 k-point): 78 s on 32 vCPUs (AMD EPYC).", "Together these used 55 vCPU-minutes."]}}